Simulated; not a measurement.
{"formula": "BaIrIn2", "space_group": "Cmcm", "property": "electron–phonon coupling and superconductivity", "method": {"name": "Harmonic phonons and their coupling to the electrons by linear response in r²SCAN, without spin–orbit coupling, and then the isotropic Eliashberg equations, with an assumed μ* of 0.13, the conventional value (arXiv:cond-mat/9604124), which we take at the phonons' root mean square energy", "program": "dft", "known_error": "In our tests on 39 superconductors it gave 0.3 to 5.5 times the measured transition temperature, and typically 1.3 times, on 20 its λ was typically 1.5 times the value inferred from experiment, and a few metals that hardly superconduct, or don't, got transitions of up to 12 K."}, "notes": ["The mesh of phonons stands for a supercell 12 Å wide. The electrons' smearing of 0.4 eV, with which the phonons were calculated, can hide a weak charge-density wave. For the sums over the Fermi surface, the phonons and their coupling were interpolated onto a much denser mesh.", "With an eighth of the points on the mesh for the Fermi surface, λ comes out within 1%, and the transition within 0.1 K. The full mesh's density of states is within 3% of the converged one. The phonons' own mesh wasn't refined. At q = (0, 0, 0.5), q = (0, 1, 0), q = (0.5, 0.5, 0) and q = (0.5, 0.5, 0.5) in the reciprocal axes of the cell that is given, where a distortion would double the primitive cell, the phonons are merely interpolated, so an instability there could be missed.", "Spin–orbit coupling is left out, which may matter with Ir.", "A transition temperature of zero means that none was found down to 0.1 K.", "Our own script gets the gap at 0 K, which is Δ and not 2Δ, from the isotropic transition by Mitrović's fit, the coherence length from that gap, and the penetration depth from λ and the plasma energy, as means over directions for a crystal without defects."], "caution": "Some of these results are doubtful; see the notes after them.", "values": {"electron_phonon_coupling_lambda": 0.42, "lambda_by_the_element_that_moves": {"Ba": 0.11, "Ir": 0.12, "In": 0.18}, "three_lowest_branches_share_of_lambda_percent": 27, "most_strongly_coupled_share_of_the_zone_that_gives_half_of_lambda_percent": 43, "superconducting_temperature_K": 0.23, "superconducting_temperature_at_other_mu_star_K": {"0.10": 0.51, "0.16": 0}, "superconducting_temperature_anisotropic_K": 0.28, "superconducting_temperature_by_mcmillans_formula_K": 0.27, "superconducting_temperature_by_allen_and_dynes_formula_K": 0.28, "superconducting_gap_meV": 0.035, "london_penetration_depth_nm": 64, "coherence_length_nm": 2300, "sommerfeld_coefficient_with_phonon_enhancement_mJ_per_K2_per_mol_of_formula_units": 6.1, "states_of_both_spins_at_fermi_level_per_eV_per_atom": 0.45, "plasma_energy_eV": 3.7, "root_mean_square_fermi_speed_1e6_m_per_s": 0.55, "coupling_weighted_logarithmic_mean_phonon_energy_meV": 8.9, "coupling_weighted_root_mean_square_phonon_energy_meV": 11, "lambda_times_mean_square_phonon_energy_meV2": 49, "phonon_energy_below_which_half_of_lambda_lies_meV": 9.2, "highest_phonon_energy_meV": 20}, "structure": {"cell": {"a": 4.476, "b": 11.678, "c": 8.054}, "sites": [["Ba", "4c", 0, 0.0513, 0.25], ["Ir", "4c", 0, 0.7816, 0.25], ["In", "8f", 0, 0.3327, 0.0559]], "relaxed_in": "r²SCAN", "starting_structure": "a measured one from the Crystallography Open Database"}, "ground_state": {"method": "r²SCAN", "program": "dft", "energy_above_hull_meV_per_atom": 0, "magnetic_order": "none"}, "notes_on_the_results": {"notes": ["The density of states is averaged over much less than 0.1 eV, and a mean over that range differs from it.", "The anisotropic transition temperature is from equations that let the gap vary over the Fermi surface, and follow the density of states away from the Fermi level. At a quarter of that temperature, the middle 90% of the states at the Fermi level have gaps of 0.027 to 0.056 meV, a spread of 73% of their mean. With a transition under 1 K, that spread is unsure, and isn't among the values."]}, "run_times": {"this_property": ["r²SCAN single point, 2 runs (8 atoms): 7 s (48 k-points) and 28 s (480 k-points) on 4 vCPUs.", "r²SCAN relaxation (8 atoms, 240 k-points, 4 steps): 9 s on 16 vCPUs (AMD EPYC).", "r²SCAN DFPT electron–phonon coupling with its ground state, Boltzmann resistivity and Eliashberg equations (8 atoms, 162 k-points, 6-point q-mesh, 3,072-point fine k- and q-mesh): 51 min on 60 vCPUs (Intel Xeon).", "Together these used 52 vCPU-hours."]}}